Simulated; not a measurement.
{"formula": "C17H17BrN2", "space_group": "P-1", "property": "refractive index and optical absorption", "method": {"name": "r²SCAN+rVV10 by independent particles, moved to HSE06's gap, without excitons, local fields, phonons or spin–orbit coupling", "program": "dft", "known_error": "In our tests on three crystals of molecules or rare-gas atoms the refractive index was 6 to 9% too high, partly because their relaxed cells are denser than the measured ones."}, "notes": ["Local fields, which are strong in a molecule or a molecular ion, would lower the index most along its bonds, and can halve the birefringence.", "The onsets rest on HSE06's gap, which is too narrow in such crystals, and leave out excitons, which lower a real edge and so take back much of that error, or reverse it. In our two tests, that gap lay 0.3 and 0.4 eV above the measured edge of absorption.", "Coordinates of k are in the reciprocal axes of the conventional cell.", "The remaining notes are on the crystal's structure and ground state.", "In a crystal of molecules, the gap in r²SCAN+rVV10 was typically 35 to 45% narrower than by G₀W₀ in our tests."], "structure": {"cell": {"a": 6.95, "b": 9.215, "c": 11.274, "alpha": 76.17, "beta": 73.39, "gamma": 86.02}, "sites": [["C", "2i", 0.0055, 0.0031, 0.1555], ["C", "2i", 0.054, 0.3764, 0.2573], ["C", "2i", 0.0677, 0.0608, 0.6172], ["C", "2i", 0.0574, 0.9271, 0.2644], ["C", "2i", 0.0814, 0.4573, 0.3413], ["C", "2i", 0.1186, 0.4324, 0.1263], ["C", "2i", 0.1695, 0.9125, 0.8368], ["C", "2i", 0.1689, 0.5971, 0.2899], ["C", "2i", 0.212, 0.5717, 0.0748], ["C", "2i", 0.2401, 0.973, 0.6076], ["C", "2i", 0.2314, 0.6545, 0.1584], ["C", "2i", 0.2515, 0.8386, 0.2552], ["C", "2i", 0.2897, 0.9006, 0.718], ["C", "2i", 0.358, 0.3293, 0.8209], ["C", "2i", 0.3925, 0.6469, 0.4056], ["C", "2i", 0.3997, 0.3063, 0.6855], ["C", "2i", 0.4533, 0.2141, 0.9102], ["H", "2i", -0.0165, 0.2675, 0.2947], ["H", "2i", 0.0309, 0.1213, 0.5315], ["H", "2i", 0.0356, 0.4103, 0.4431], ["H", "2i", 0.0957, 0.3671, 0.0634], ["H", "2i", 0.1035, 0.9945, 0.0638], ["H", "2i", 0.2113, 0.8575, 0.9223], ["H", "2i", 0.1952, 0.3229, 0.8637], ["H", "2i", 0.2685, 0.6122, -0.0273], ["H", "2i", 0.3344, 0.9625, 0.5153], ["H", "2i", 0.2892, 0.3704, 0.6416], ["H", "2i", 0.3641, 0.9071, 0.2665], ["H", "2i", 0.3736, 0.6866, 0.4925], ["H", "2i", 0.3709, 0.1895, 0.6906], ["H", "2i", 0.3824, 0.5251, 0.4338], ["H", "2i", 0.402, 0.4423, 0.8178], ["H", "2i", 0.3963, 0.1021, 0.9225], ["H", "2i", 0.4119, 0.2399, 1.0041], ["N", "2i", 0.2188, 0.698, 0.3543], ["N", "2i", 0.3248, 0.7962, 0.1312], ["Br", "2i", 0.4732, 0.2183, 0.2915]], "relaxed_in": "r²SCAN+rVV10", "starting_structure": "a measured one from the Crystallography Open Database"}, "values": {"refractive_index_at_long_wavelengths": 1.8, "electronic_permittivity": 3.22, "refractive_index_at_589_nm": 1.84, "refractive_index_at_589_nm_by_polarisation": {"at 32° from a": 1.77, "at 38° from b": 1.86, "at 14° from c": 1.88}, "birefringence_at_long_wavelengths": 0.096, "birefringence_at_589_nm": 0.105, "abbe_number": 25, "onset_of_direct_absorption_at_1_per_μm_eV": 4.32, "onset_above_band_gap_eV": 0.07, "onset_of_direct_absorption_at_10_per_μm_eV": 4.44, "direct_absorption_at_589_nm_per_μm": 0, "efficiency_of_an_ideal_solar_cell_0.5_μm_thick_by_direct_absorption_percent": 0.0}, "ground_state": {"method": "r²SCAN+rVV10", "program": "dft", "energy_above_hull_meV_per_atom": 213, "magnetic_order": "none"}, "notes_on_the_results": {"notes": ["Every transition is moved up by 0.87 eV, which makes the least direct gap 4.32 eV, as in HSE06. The band gap in HSE06 is 4.24 eV, and without phonons nothing is absorbed between the two.", "The transition across r²SCAN+rVV10's least direct gap, at a point near k = (0, 0.5, 0.33), is weak: its Kane energy 2|p|²/m is 0.11 eV, as a mean over polarisations. The first transition at that point whose mean Kane energy is 1 eV or more lies 0.75 eV higher.", "Some polarisation reaches 1 per μm at 4.32 eV, and at 4.57 eV all of them do, a spread of 0.25 eV. The first polarisation lies at 27° from c and the last at 45° from a, 81° apart.", "Up to 11 eV, the mean ε₂, smoothed by 0.1 eV, has peaks of 0.81 at 4.6 eV, 4.3 at 5.6 eV, 3.2 at 6.1 eV and 2.0 at 9.4 eV."]}, "run_times": {"this_property": ["HSE06 single point with band energies (74 atoms, 12 k-points, bands at 8 k-points): 44 s on 32 vCPUs (Intel Xeon).", "r²SCAN+rVV10 single point with independent-particle optics (74 atoms, 36 k-points, 271 bands, k·p interpolation between the k-points): 2.1 min on 16 vCPUs (Intel Xeon).", "r²SCAN+rVV10 single point with independent-particle optics (74 atoms, 36 k-points, 1 k-point for the optics, 101 empty bands): 50 s on 16 vCPUs (Intel Xeon).", "Together these used 70 vCPU-minutes."]}}